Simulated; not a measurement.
{"formula": "Rh6CuZn", "space_group": "C2/m", "property": "plasma frequency and Fermi velocity", "method": {"name": "r²SCAN", "program": "The DFT code and BoltzTraP2 26.3.1", "known_error": "In our tests on 28 metals, its plasma frequencies missed the measured ones by 13% in the median and were mostly too high, most of all in the magnets Fe and FeSn, at 1.7 and 2.6 times the measured."}, "notes": ["The sums over the Fermi surface are at 300 K, without spin–orbit coupling. The plasma frequency is Drude's, unscreened. All electrons are taken to have one mean free path λ, which isn't calculated. Correlations that make electrons heavier are left out."], "caution": "Some of these results are doubtful; see the notes after them.", "values": {"plasma_frequency_eV": 4.31, "rms_fermi_velocity_1e5_m_per_s": 3.51, "resistivity_times_mean_free_path_1e-16_ohm_m2": 10.3, "lowest_plasma_frequency_eV": 3.38, "highest_plasma_frequency_eV": 4.76, "resistivity_times_mean_free_path_along_best_axis_1e-16_ohm_m2": 9.34, "resistivity_times_mean_free_path_along_worst_axis_1e-16_ohm_m2": 12.5}, "structure": {"cell": {"a": 8.456, "b": 3.763, "c": 7.534, "beta": 116.48}, "sites": [["Rh", "4i", 0.2494, 0, 0.3739], ["Rh", "4i", 0.2508, 0, 0.8759], ["Rh", "4i", 0.4998, 0, 0.2485], ["Cu", "2a", 0, 0, 0], ["Zn", "2c", 0, 0, 0.5]], "relaxed_in": "r²SCAN", "starting_structure": "a calculated one from the Alexandria database"}, "ground_state": {"method": "r²SCAN", "program": "dft", "energy_above_hull_meV_per_atom": 21, "magnetic_order": "none"}, "notes_on_the_results": {"notes": ["The plasma frequency is 4.76 eV along b, 4.65 along c and 3.38 normal to the bc plane, with a root mean square of 4.31. On their own k-mesh, these sums have 0.77 states per eV and atom at the Fermi level.", "The resistivity times λ is 9.34 × 10⁻¹⁶ Ω m² along b, 9.70 at 2° from c and 12.5 at 2° from the normal to the bc plane, with a harmonic mean of 10.3.", "A check of the slopes at some points suggests that the interpolation makes the plasma frequency about 3% too low."]}, "run_times": {"this_property": ["r²SCAN single point with band energies, 23 runs (8 atoms, 432 k-points): from 12 s (bands at 202 k-points) to 24 s (bands at 1,159 k-points) on 16 vCPUs, summing to 6.7 min.", "BoltzTraP2, band interpolation and Boltzmann transport, 3 runs (8 atoms, 8 bands): from 4 s (202 irreducible k-points) to 15 s (1,440 irreducible k-points) on 4 vCPUs (AMD EPYC), summing to 25 s.", "BoltzTraP2, band interpolation and Boltzmann transport, 2 runs (8 atoms, 8 bands): 53 s (4,437 irreducible k-points) and 11 min (12,751 irreducible k-points) on 32 vCPUs.", "Together these used 8.1 vCPU-hours."]}}